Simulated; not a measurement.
{"material": "amorphous SiO₂/largely crystalline HfO₂ with an oxide layer of 75% Tc and 25% Be", "family": "dipole layers between amorphous silica and largely crystalline hafnia", "design": {"dopant": "Be", "codopant": "Tc", "share": 75}, "added_cations_1e14_per_cm2": {"Be": 1.81, "Tc": 5.44}, "method": "Learned potentials made this structure. NEP89 quenched the two films, and PET-MAD relaxed them, and then, with every mass set to 25 u, melted the middle of the stack at 5000 K, held it at 3200 K for 4.5 ps, cooled it to 1400 K in 9 ps and then to 100 K, and relaxed it. r²SCAN at 500 eV (PAW, Γ point, dipole correction) then relaxed it for up to 12 steps, towards 0.12 eV/Å. Atoms tagged 0 stayed where the potentials put them, and those tagged 2 moved as one body. The undoped stacks' and crystalline oxides' values were calculated beforehand in the DFT code, with the same PAW files. A threshold shift is the vacuum step of a blank, which is the same stack with a layer of HfO₂, less this stack's. In trials with Tc alone, no chain of bonds joined the silica to the hafnia in 8 of 11 cells. The shift of such a cell is that of two separate faces with the oxide between them, and not of a bonded gate stack.", "check_against_measurements": "This method missed its check: for six elements, differences between mean shifts were 0.32 V off, where 0.25 was allowed and predicting no change gives 0.44. That supports a large change's direction, and not its size. The other quantities are unchecked. No measured shift was compared for Be. No measured shift was compared for Tc.", "limits": "There is no silicon channel, gate metal or fixed charge, and the layer was put at the interface by hand. The potentials have no explicit long-range electrostatics. PET-MAD's energies favour large dipoles more than r²SCAN's do, so it probably exaggerates differences between layers. The slab's free faces can set its gap. The melt's height is fixed by an assumed volume for each oxide, which the added thickness mostly repeats.", "note": "This is one small glass. Its step scatters from glass to glass by 0.6 to 1.2 V, depending on the layer, so only the mean of many is a prediction. A state's shares are as the DFT code divides it among the atoms, and another division would give other shares.", "zero_of_the_shifts": "The blank only adds HfO₂ to HfO₂, which should shift nothing, yet its vacuum step lies 0.26 ± 0.05 V from that of the stack with no layer, for an unknown cause. So the zero of these shifts is unsure by about that much, and those from the blank were mostly more negative than the measured ones.", "r2SCAN": {"vacuum_step_hafnia_less_silica_eV": -2.07, "slab_gap_eV": 1.653, "highest_filled_state_shares": {"Si": 0.03, "O": 0.97, "Hf": 0.0, "Tc": 0.0, "Be": 0.0}, "lowest_empty_state_shares": {"Si": 0.0, "O": 0.48, "Hf": 0.02, "Tc": 0.49, "Be": 0.01}, "threshold_shift_V": 0.829, "largest_force_left_eV_per_angstrom": 0.42, "dopants": {"Be": {"effective_coordination_number": 3.91, "oxygen_bond_angstrom": 1.632, "share_of_its_oxygens_on_Si": 0.0, "share_of_its_oxygens_on_Hf": 0.5}, "Tc": {"effective_coordination_number": 4.02, "oxygen_bond_angstrom": 1.727, "share_of_its_oxygens_on_Si": 0.0, "share_of_its_oxygens_on_Hf": 0.44}}, "Si_O_Si_bridges": 48, "oxygens_on_one_Si": 0, "O_O_bonds": 0}, "structure_from_the_learned_potentials": {"cell_angstrom": [10.5, 10.5, 31.0], "elements": "Si Si O O O O Si Si O Si Si Si O O Si O O O O O Si Si Si O Si Si O O Si Si O Si O O O O O Si Si O O O O O O O O O O O Si O Si O O O Si O O O Si O O O O O O O O Si Si O O O O O Hf Hf Hf O O O Hf O O O O O Hf O Hf O Hf O O O O Hf O O Hf O Hf Hf Hf O O Hf Hf O Hf O O O O O Hf O O O O O Hf Hf Hf O Hf O Hf O O O O O O Hf O O O O O Hf O Hf O Tc Tc O O Tc O O O O Tc O O Tc Tc O Be O O O O O Be O O O O O O O O", "tags": "1110111010001000001010101001111100010000111001100100101001011110011001011121111112121222212121211222122211121122221211122121211222111122222211211111111111111111111111111111111", "positions_angstrom": [[1.86, 0.077, 12.178], [8.121, 1.034, 9.13], [1.93, 5.729, 9.49], [2.651, 1.291, 7.137], [2.937, 9.468, 12.795], [8.164, 9.499, 12.227], [3.973, 8.328, 12.169], [8.625, 1.405, 6.028], [7.437, 6.8, 12.458], [2.862, 2.906, 7.068], [1.826, 6.92, 8.42], [10.411, 3.842, 5.978], [2.9, 4.213, 13.097], [6.499, 3.457, 7.301], [7.624, 4.631, 7.345], [4.256, 3.054, 6.146], [7.015, 5.874, 6.521], [8.949, 10.359, 5.605], [5.588, 8.661, 12.272], [7.37, 8.236, 5.479], [9.239, 0.212, 11.882], [3.783, 0.12, 7.175], [2.767, 4.398, 9.895], [3.461, 9.398, 6.144], [7.125, 8.282, 11.794], [7.291, 8.768, 8.686], [8.755, 1.414, 7.671], [8.196, 4.279, 13.228], [9.274, 3.261, 12.483], [7.808, 3.871, 10.115], [8.881, 1.661, 12.601], [4.012, 5.253, 12.475], [2.096, 7.242, 5.274], [6.136, 8.044, 7.796], [7.091, 1.838, 5.542], [0.055, 5.761, 19.218], [9.135, 4.276, 6.891], [0.604, 6.722, 5.762], [6.324, 7.329, 6.332], [3.176, 3.6, 8.526], [2.171, 1.589, 12.712], [0.25, 10.279, 12.359], [7.376, 2.365, 9.683], [7.843, 4.937, 8.909], [9.776, 2.42, 5.396], [7.313, 8.099, 10.169], [1.56, 8.387, 9.07], [1.421, 3.504, 6.561], [3.222, 7.095, 7.597], [9.222, 3.704, 10.906], [3.409, 7.758, 6.119], [8.639, 8.682, 7.726], [6.995, 5.212, 12.562], [4.869, 7.239, 5.61], [3.656, 8.308, 10.583], [10.0, 7.893, 5.497], [8.78, 8.806, 6.078], [2.116, 0.004, 10.572], [7.026, 10.352, 8.934], [6.752, 4.534, 11.116], [1.821, 3.166, 12.438], [5.485, 5.075, 13.178], [3.989, 4.911, 10.857], [5.224, 0.85, 6.95], [3.758, 9.966, 8.636], [0.308, 3.462, 12.984], [1.86, 3.419, 10.822], [0.204, 5.249, 5.141], [0.657, 6.54, 7.379], [2.752, 9.309, 9.697], [5.748, 2.313, 6.429], [9.184, 0.503, 10.259], [5.808, 0.116, 19.889], [3.257, 0.646, 20.128], [7.923, 2.443, 25.854], [9.938, 4.436, 16.779], [7.527, 5.991, 20.559], [4.73, 4.351, 21.785], [4.778, 7.752, 21.739], [3.582, 6.002, 22.047], [3.649, 9.522, 22.01], [2.673, 5.948, 25.847], [10.041, 7.718, 21.809], [10.364, 2.446, 25.796], [8.38, 0.701, 20.226], [7.925, 5.942, 25.848], [2.666, 9.447, 25.851], [10.318, 7.698, 23.84], [9.069, 7.695, 25.426], [8.168, 2.887, 18.266], [6.482, 9.443, 24.326], [0.935, 2.335, 22.107], [9.07, 0.692, 25.428], [8.101, 5.527, 18.484], [7.596, 4.19, 24.037], [3.388, 7.808, 20.245], [0.937, 9.403, 22.209], [3.816, 0.694, 25.426], [5.068, 0.693, 23.842], [7.598, 0.69, 24.04], [1.937, 2.222, 20.119], [5.069, 7.692, 23.839], [3.816, 7.696, 25.423], [3.819, 4.195, 25.428], [9.937, 0.668, 21.751], [6.199, 9.48, 22.14], [0.924, 6.054, 22.147], [1.233, 5.948, 24.32], [7.396, 9.354, 20.41], [6.198, 5.893, 22.202], [6.483, 5.942, 24.325], [7.597, 7.694, 24.038], [5.068, 4.193, 23.843], [10.32, 0.694, 23.84], [6.232, 7.603, 20.318], [10.365, 5.947, 25.793], [2.182, 6.118, 20.4], [4.019, 5.094, 19.855], [7.46, 8.897, 18.184], [2.346, 7.698, 24.032], [2.348, 0.697, 24.035], [0.716, 0.537, 20.228], [6.482, 2.44, 24.326], [7.536, 2.505, 20.525], [1.23, 9.447, 24.321], [8.923, 5.991, 22.02], [4.737, 0.708, 21.588], [10.361, 9.447, 25.796], [1.233, 2.446, 24.323], [2.671, 2.447, 25.852], [6.182, 4.268, 20.189], [6.995, 2.908, 15.646], [8.855, 9.39, 21.919], [3.71, 2.633, 21.442], [5.107, 9.443, 25.794], [9.07, 4.191, 25.424], [5.113, 2.443, 25.8], [5.115, 5.947, 25.799], [7.918, 9.443, 25.859], [2.347, 4.196, 24.037], [9.236, 1.426, 16.075], [10.284, 4.171, 21.754], [10.319, 4.192, 23.838], [2.171, 9.479, 20.509], [2.188, 0.01, 15.649], [2.783, 1.137, 16.741], [8.409, 8.23, 16.882], [6.204, 2.329, 22.056], [4.405, 7.874, 17.139], [7.809, 1.966, 16.764], [3.267, 3.125, 18.56], [2.326, 6.309, 18.22], [0.066, 3.177, 19.113], [2.17, 9.188, 18.263], [2.739, 7.787, 17.36], [4.26, 0.525, 17.505], [5.227, 4.661, 17.294], [9.569, 4.466, 18.41], [4.824, 3.902, 18.706], [8.638, 9.366, 15.672], [5.522, 0.756, 18.438], [3.648, 6.833, 12.734], [8.806, 7.64, 20.051], [8.701, 4.189, 20.397], [9.974, 7.812, 17.613], [3.12, 2.521, 15.847], [10.135, 7.352, 19.128], [7.659, 6.915, 16.157], [1.587, 4.2, 20.625], [2.029, 7.722, 15.846], [8.946, 2.451, 22.015], [1.568, 1.466, 17.938], [6.799, 0.656, 17.283], [5.73, 2.332, 18.892], [0.804, 7.839, 20.151]]}, "structure_after_r2SCAN": {"cell_angstrom": [10.5, 10.5, 31.0], "elements": "Si Si O O O O Si Si O Si Si Si O O Si O O O O O Si Si Si O Si Si O O Si Si O Si O O O O O Si Si O O O O O O O O O O O Si O Si O O O Si O O O Si O O O O O O O O Si Si O O O O O Hf Hf Hf O O O Hf O O O O O Hf O Hf O Hf O O O O Hf O O Hf O Hf Hf Hf O O Hf Hf O Hf O O O O O Hf O O O O O Hf Hf Hf O Hf O Hf O O O O O O Hf O O O O O Hf O Hf O Tc Tc O O Tc O O O O Tc O O Tc Tc O Be O O O O O Be O O O O O O O O", "tags": "1110111010001000001010101001111100010000111001100100101001011110011001011121111112121222212121211222122211121122221211122121211222111122222211211111111111111111111111111111111", "positions_angstrom": [[1.852, 0.067, 12.17], [8.122, 1.033, 9.126], [1.926, 5.73, 9.492], [2.651, 1.291, 7.137], [2.938, 9.464, 12.793], [8.162, 9.485, 12.214], [3.972, 8.319, 12.158], [8.625, 1.405, 6.028], [7.433, 6.781, 12.444], [2.862, 2.906, 7.068], [1.826, 6.92, 8.42], [10.411, 3.842, 5.978], [2.886, 4.205, 13.094], [6.499, 3.457, 7.301], [7.624, 4.631, 7.345], [4.256, 3.054, 6.146], [7.015, 5.874, 6.521], [8.949, 10.359, 5.605], [5.588, 8.641, 12.267], [7.37, 8.236, 5.479], [9.233, 0.201, 11.865], [3.783, 0.12, 7.175], [2.756, 4.394, 9.891], [3.461, 9.398, 6.144], [7.124, 8.266, 11.782], [7.291, 8.768, 8.686], [8.755, 1.414, 7.671], [8.176, 4.255, 13.232], [9.261, 3.244, 12.477], [7.808, 3.867, 10.108], [8.863, 1.646, 12.582], [3.998, 5.244, 12.464], [2.096, 7.242, 5.274], [6.136, 8.044, 7.796], [7.091, 1.838, 5.542], [-0.83, 5.643, 19.064], [9.135, 4.276, 6.891], [0.604, 6.722, 5.762], [6.324, 7.329, 6.332], [3.176, 3.6, 8.526], [2.164, 1.579, 12.704], [0.243, 10.27, 12.348], [7.378, 2.363, 9.678], [7.843, 4.937, 8.909], [9.776, 2.42, 5.396], [7.313, 8.09, 10.163], [1.555, 8.387, 9.069], [1.421, 3.504, 6.561], [3.222, 7.095, 7.597], [9.217, 3.71, 10.909], [3.409, 7.758, 6.119], [8.639, 8.682, 7.726], [6.985, 5.196, 12.551], [4.869, 7.239, 5.61], [3.654, 8.311, 10.578], [10.0, 7.893, 5.497], [8.78, 8.806, 6.078], [2.113, -0.002, 10.569], [7.026, 10.352, 8.934], [6.745, 4.516, 11.11], [1.808, 3.156, 12.43], [5.472, 5.066, 13.162], [3.98, 4.899, 10.855], [5.224, 0.85, 6.95], [3.758, 9.966, 8.636], [0.295, 3.438, 12.985], [1.848, 3.417, 10.819], [0.204, 5.249, 5.141], [0.657, 6.54, 7.379], [2.749, 9.307, 9.69], [5.748, 2.313, 6.429], [9.192, 0.499, 10.246], [5.131, 0.458, 19.636], [2.443, 0.575, 19.871], [7.05, 2.363, 25.594], [9.196, 4.183, 16.686], [6.647, 5.913, 20.286], [3.86, 4.273, 21.514], [3.906, 7.674, 21.478], [2.712, 5.93, 21.83], [2.798, 9.45, 21.747], [1.8, 5.867, 25.588], [9.17, 7.618, 21.55], [9.491, 2.366, 25.537], [7.652, 0.593, 19.986], [7.052, 5.861, 25.589], [1.793, 9.366, 25.592], [9.445, 7.618, 23.58], [8.196, 7.614, 25.167], [7.311, 2.724, 18.06], [5.609, 9.362, 24.067], [0.081, 2.248, 21.855], [8.197, 0.612, 25.169], [7.249, 5.39, 18.205], [6.722, 4.109, 23.778], [2.524, 7.726, 20.003], [0.071, 9.323, 21.951], [2.943, 0.614, 25.167], [4.195, 0.613, 23.582], [6.725, 0.61, 23.781], [1.103, 2.152, 19.882], [4.196, 7.612, 23.58], [2.943, 7.615, 25.164], [2.946, 4.115, 25.169], [9.124, 0.565, 21.494], [5.319, 9.467, 21.834], [0.041, 5.974, 21.894], [0.36, 5.867, 24.061], [6.569, 9.322, 20.161], [5.332, 5.781, 21.903], [5.61, 5.861, 24.066], [6.724, 7.614, 23.779], [4.195, 4.113, 23.584], [9.447, 0.614, 23.581], [5.378, 7.57, 20.073], [9.492, 5.866, 25.534], [1.319, 6.048, 20.169], [3.232, 5.126, 19.644], [6.696, 9.007, 18.003], [1.473, 7.618, 23.773], [1.475, 0.617, 23.776], [-0.09, 0.453, 19.978], [5.609, 2.36, 24.067], [6.683, 2.327, 20.315], [0.357, 9.367, 24.062], [8.036, 5.907, 21.747], [3.888, 0.661, 21.356], [9.488, 9.367, 25.537], [0.36, 2.366, 24.064], [1.798, 2.366, 25.593], [5.259, 4.032, 19.834], [5.95, 3.152, 15.527], [7.985, 9.286, 21.672], [2.855, 2.553, 21.199], [4.234, 9.362, 25.535], [8.197, 4.111, 25.165], [4.24, 2.362, 25.541], [4.242, 5.866, 25.54], [7.045, 9.363, 25.6], [1.474, 4.116, 23.778], [8.159, 1.652, 15.608], [9.414, 4.066, 21.459], [9.446, 4.112, 23.579], [1.325, 9.412, 20.249], [1.302, -0.05, 15.374], [1.952, 1.013, 16.497], [7.608, 8.303, 16.682], [5.345, 2.27, 21.856], [3.703, 7.785, 17.255], [6.792, 2.055, 16.46], [2.252, 3.266, 18.306], [1.422, 6.248, 17.99], [-0.848, 3.069, 19.16], [1.331, 9.122, 18.02], [2.029, 7.714, 17.213], [3.379, 0.342, 17.313], [4.146, 4.889, 17.044], [8.703, 4.329, 18.268], [3.848, 3.935, 18.353], [7.978, 9.454, 15.533], [4.693, 0.793, 18.084], [3.635, 6.825, 12.719], [7.933, 7.543, 19.786], [7.737, 4.095, 20.184], [9.118, 7.699, 17.387], [2.41, 2.395, 15.662], [9.279, 7.258, 18.896], [6.739, 7.088, 15.928], [0.806, 4.128, 20.434], [1.561, 7.68, 15.618], [8.09, 2.346, 21.768], [0.773, 1.428, 17.708], [5.877, 0.626, 16.835], [4.706, 2.432, 18.025], [-0.06, 7.762, 19.899]]}, "run_times": ["melt and quench of 2 cells with the learned potential PET-MAD, 64 runs (175 atoms): 2,237 to 7,540 s each on 4 vCPUs (AMD EPYC, Intel Xeon).", "r²SCAN relaxation, 126 runs (175 atoms): 213 to 1,659 s each on 16 vCPUs (AMD EPYC, Intel Xeon).", "HSE06 single point, 3 runs (175 atoms): 982 to 1,616 s each on 16 vCPUs (AMD EPYC, Intel Xeon)."]}